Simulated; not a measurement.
{"formula": "Na5PuS5", "space_group": "C2/m", "property": "band gap", "method": {"name": "HSE06, without phonons or spin–orbit coupling", "program": "dft", "known_error": "We have no test on such magnets, and in our tests on four magnetic dioxides of actinides HSE06 missed the measured gap by 0.3 eV on average."}, "notes": ["Whether the gap is direct is judged in the zone of the magnetic cell, which is twice as large as the crystal's primitive cell and folds its bands.", "Spin–orbit coupling, which is left out, splits a partly filled f shell, and may change this gap markedly.", "The remaining notes are on the crystal's structure and ground state.", "A partly filled 5f shell has several states in r²SCAN, and a calculation can end in one that is up to 0.1 eV per atom above the lowest, with another gap and another ranking of the magnetic orders.", "r²SCAN puts the filled 5f levels of plutonium too high and the empty ones too low, so the real gap may be much wider than r²SCAN's.", "r²SCAN can choose the wrong magnetic order, or give one to a crystal that really has none."], "caution": "The crystal's structure or ground state is in some doubt; see the notes after the results.", "structure": {"cell": {"a": 13.073, "b": 5.469, "c": 7.853, "beta": 108.44}, "sites": [["Na", "2a", 0, 0, 0], ["Na", "4i", 0.3086, 0, 0.1775], ["Na", "4i", 0.3193, 0, 0.6406], ["Pu", "2c", 0, 0, 0.5], ["S", "2d", 0, 0.5, 0.5], ["S", "4i", 0.142, 0, 0.3328], ["S", "4i", 0.1532, 0, 0.8114]], "relaxed_in": "r²SCAN", "starting_structure": "a calculated one from the Alexandria database"}, "values": {"band_gap_eV": 1.33, "gap_type": "indirect", "least_direct_gap_eV": 1.38, "band_gap_with_spin_orbit_eV": null}, "ground_state": {"method": "r²SCAN", "program": "dft", "energy_above_hull_meV_per_atom": 71, "band_gap_eV": 0.82, "band_gap_with_spin_orbit_eV": 0.84, "magnetic_order": "antiferromagnetic"}, "notes_on_the_results": {"notes": ["HSE06 with spin–orbit coupling isn't set up here for magnets. The change that the coupling makes in r²SCAN would leave a gap of 1.34 eV, but what it does to this partly filled shell there needn't hold in HSE06.", "The remaining notes are on the crystal's structure and ground state.", "The ground state's moments on plutonium are the spins alone, without the orbital moments that spin–orbit coupling brings. The real moments on plutonium, and their order, may be quite different, or they may vanish."]}, "run_times": {"this_property": ["HSE06 single point with band energies, 2 runs (22 atoms, 18 k-points, bands at 10 k-points, spin-polarised): 22 to 62 min each on 32 vCPUs (Intel Xeon).", "PBEsol+U single point, 6 runs (22 atoms, 8 k-points, spin-polarised): 33 s to 2.1 min each on 4 vCPUs (Intel Xeon), summing to 7.4 min.", "PBEsol+U search for the lowest filling of the orbitals (22 atoms, 8 k-points, spin-polarised, light settings): 17 min on 4 vCPUs (Intel Xeon).", "Together these used 47 vCPU-hours."]}}